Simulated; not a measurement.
{"formula": "SrNiIrAs2", "space_group": "I-4m2", "property": "electric field gradients and quadrupole couplings", "method": {"name": "r²SCAN", "program": "our DFT code", "known_error": "These runs use our DFT code's usual PAW data, as the ground state did."}, "notes": ["The gradients are for atoms at rest. Vzz is the tensor's principal value of largest size. A coupling is the size of eQVzz/h, for the isotope's tabulated quadrupole moment Q (Stone, IAEA, INDC(NDS)-0833, 2021).", "Spin–orbit coupling is left out, which can move the gradients at and beside Ir. In our tests it moved some heavy elements' by next to nothing, and Bi's in Bi₂Se₃ by over half.", "The gradients are those of the magnetic state, whose order, uneven filling of the orbitals or slight distortion can give a site a gradient or an asymmetry that the structure's symmetry forbids. Where it makes a site's atoms differ, the largest is given. An NQR line leaves out the hyperfine field of that order, which would split it.", "The gradient at Ir depends on how its open d shell is filled, which spin–orbit coupling, left out here, can change. In our tests on four salts of Fe with nearly degenerate d orbitals, the splittings were mostly 1.6 to 3 times too large.", "The remaining notes are on the crystal's structure and ground state.", "r²SCAN can give a metal moments that are too large, or that the real one lacks, and can choose the wrong order."], "caution": "Some of these results are doubtful; see the notes after them.", "structure": {"cell": {"a": 4.01, "c": 12.069}, "sites": [["Sr", "2a", 0, 0, 0], ["Ni", "2c", 0, 0.5, 0.25], ["Ir", "2d", 0, 0.5, 0.75], ["As", "4e", 0, 0, 0.3623]], "relaxed_in": "r²SCAN", "starting_structure": "a calculated one from the Alexandria database"}, "values": {"sites": {"Sr": {"Vzz_1e21_V_per_m2": -1.69, "asymmetry": 0.0, "isotope": "87Sr", "quadrupole_coupling_size_MHz": 12.4, "highest_NQR_line_MHz": 2.07}, "Ni": {"Vzz_1e21_V_per_m2": -2.88, "asymmetry": 0.0, "isotope": "61Ni", "quadrupole_coupling_size_MHz": 11.3, "highest_NQR_line_MHz": 5.63}, "Ir": {"Vzz_1e21_V_per_m2": 3.21, "asymmetry": 0.0, "Vzz_axis": "along c", "isotope": "191Ir", "quadrupole_coupling_size_MHz": 63.3, "highest_NQR_line_MHz": 31.6}, "As": {"Vzz_1e21_V_per_m2": 0.94, "asymmetry": 0.99, "isotope": "75As", "quadrupole_coupling_size_MHz": 7.09, "highest_NQR_line_MHz": 4.09}}}, "ground_state": {"method": "r²SCAN", "program": "our DFT code", "energy_above_hull_meV_per_atom": 67, "magnetic_order": "ferromagnetic", "kind_of_order_is_decided_in_this_method": false}, "notes_on_the_results": {"notes": ["By Löwdin's projections in our DFT code, Ir's d orbitals hold 8.10 electrons, and dxy + dx²−y² − (dxz + dyz)/2 − dz² is −0.09, with z along the axis of Vzz. These counts move charge from anions to cations, so they compare only between sites with like neighbours, and to about 0.03 electron. A positive imbalance makes Vzz more positive, but uneven p orbitals, which aren't counted, often outweigh it.", "The gradient at Ir is less sure than the known error says.", "The gradient at Ni is less sure than the known error says. In our repeats of gradients over 0.3 × 10²¹ V/m² that passed our other checks, our DFT code's and VASP's sizes differed by over a quarter at 17 of 48 sites of Ni, against 4% of the sites of most other elements.", "At Sr, Ni and As, a coarser mesh of k-points may change the gradient by up to a quarter, or by 0.04 × 10²¹ V/m² where it is small.", "Where the asymmetry is near 1, Vzz's sign and axis say little.", "The remaining notes are on the crystal's structure and ground state.", "The magnetic order is undecided, since the lowest states are too close to rank with confidence."]}, "run_times": {"this_property": ["Our DFT code, r²SCAN single point with electric field gradients (5 atoms, 4,000 k-points, spin-polarised): 2.1 min on 4 vCPUs (Intel Xeon).", "Our DFT code, r²SCAN single point with electric field gradients on a coarser k-mesh as a check (5 atoms, 1,944 k-points, spin-polarised): 1.8 min on 4 vCPUs (Intel Xeon).", "Our DFT code, r²SCAN single point (5 atoms, 864 k-points, spin-polarised): 62 s on 4 vCPUs (AMD EPYC).", "Together these used 20 vCPU-minutes."]}}